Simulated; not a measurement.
{"formula": "HoOCl", "space_group": "P4/nmm", "property": "orbital make-up of the electronic states", "method": {"name": "r²SCAN, with Löwdin's projections of the states", "program": "our DFT code", "known_error": "In our tests on 61 crystals, our DFT code and VASP agreed within 0.05 eV on a centre and 1 point on a share nine times in ten, but another choice of orbitals often changes a share by 10 to 60% of itself, and typically moves a centre by 0.1 eV, or by 0.3 for an early metal's d and 0.7 for a metal's p."}, "notes": ["Our DFT code projects the states on free atoms' orbitals, made orthogonal by Löwdin's method, and our own script averages over energy, so counts and shares are approximate.", "A shell's centre is the mean energy of the middle 80% of its filled states, over all its element's atoms, and its marks are the means around their 10% and 90% points. Its count includes its share of the bonds, so a formally empty shell has one too.", "What a shell has below the lowest energy that is counted, as in the 2s bands of N, O and F, is left out, so its count can be short.", "Energies are from the valence-band top, and states are counted down to −12 eV. A shell may have gaps between its marks, so its centre is a mean and needn't be a level. Weight in a distant band can pull a mark far out, and the centre too.", "The shares of the highest filled and the lowest empty state are means over any states that are degenerate with them. Those within 0.3 eV can differ, since a flatter band nearby can outweigh that state.", "The rest of the states lies in shells that aren't named, such as most elements' outer s, or in no orbital, as between the atoms. Most metals' empty p shells aren't projected on, so their neighbours' counts and shares take in part of that weight.", "The d shell of Ho is wide enough to take in part of the neighbours' states, so its weight in the filled states can be too high.", "The remaining notes are on the crystal's structure and ground state.", "A real form can lie above another if it is made at high pressure or temperature. DFT can also misrank two forms, as r²SCAN puts rutile above anatase, and hcp Co above bcc.", "Ho is calculated as trivalent, with its 4f electrons held in the core, so their moment and levels are left out. Its PAW file is pslibrary's, regenerated with an added f projector that was set by agreement with VASP.", "The gap in r²SCAN is usually too narrow, but the 4f levels that are left out, above all Pr's and Tb's, can really lie inside a wide gap, and make the real one narrower still."], "values": {"filled_shells": {"Ho 5d": {"electrons_per_atom": 1.2, "centre_eV": -2.34, "lower_mark_eV": -3.7, "upper_mark_eV": -0.8}, "O 2p": {"electrons_per_atom": 4.9, "centre_eV": -1.56, "lower_mark_eV": -3.1, "upper_mark_eV": -0.3}, "Cl 3p": {"electrons_per_atom": 5.5, "centre_eV": -2.01, "lower_mark_eV": -3.6, "upper_mark_eV": -0.6}}, "shares_within_0.3_eV_of_the_valence_band_top_percent": {"O 2p": 71, "Cl 3p": 24, "Ho 5d": 3, "the rest": 2}, "shares_within_0.3_eV_of_the_conduction_band_bottom_percent": {"Ho 5d": 53, "O 2p": 6, "Cl 3p": 1, "the rest": 39}, "shares_of_the_highest_filled_state_percent": {"O 2p": 62, "Cl 3p": 34, "Ho 5d": 3, "the rest": 1}, "shares_of_the_lowest_empty_state_percent": {"Ho 5d": 66, "the rest": 34}}, "structure": {"origin_choice": 2, "cell": {"a": 3.851, "c": 6.69}, "sites": [["Ho", "2c", 0.25, 0.25, 0.1661], ["O", "2a", 0.75, 0.25, 0], ["Cl", "2c", 0.25, 0.25, 0.6309]], "relaxed_in": "r²SCAN", "starting_structure": "a measured one from the Crystallography Open Database"}, "ground_state": {"method": "r²SCAN", "program": "our DFT code", "energy_above_hull_meV_per_atom": 24, "magnetic_order_without_4f_moments": "none"}, "notes_on_the_results": {"notes": ["The remaining notes are on the crystal's structure and ground state.", "The crystal lies 24 meV per atom above another structure of this formula, one built by analogy with a form of DyOCl, in space group R-3m."]}, "run_times": {"this_property": ["Our DFT code, r²SCAN single point with density of states (6 atoms, 196 k-points, 2,025-point k-mesh for the density of states): 28 s on 4 vCPUs (Intel Xeon)."]}}